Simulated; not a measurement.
{"material": "amorphous Ti₀.₈La₀.₂O₁.₉ on GaN", "family": "amorphous insulators on GaN and silicon carbide", "design": {"channel": "GaN", "host": "Ti", "guest": "La", "share": 0.2, "nitrogen": 0}, "what": "one periodic stack of amorphous Ti₀.₈La₀.₂O₁.₉ and GaN(0001), with two interfaces", "formula": "Ga120La8Ti32H18N120O85", "method": "Quenched from the melt with the learned potential PET-MAD, and partly relaxed in r²SCAN with the channel's inner planes held. The barriers use this stack's line-up, HSE06 edges for the channel, and dielectric-dependent PBE0 edges for the vibrating glass. The channel is two mirrored halves, whose backs are capped with hydrogen and face each other across a gap.", "check_against_measurements": {"summary": "Barriers for holes were compared with 18 photoemission values from three groups, mostly of simple oxides on GaN. A change of insulator within one group's values was 0.63 eV off, against 1.03 eV for predicting no change, but among the metal oxides alone it was hardly better than predicting no change. Barriers for electrons failed the same check (1.6 eV off, no better than no change), and oxynitrides, the interface's own dipole and the other properties are unchecked.", "properties": {"barrier for holes": {"bar": "missed, with an error in a change of 0.63 eV, where 0.5 was allowed and predicting no change gives 1.03", "least_change_taken_as_resolved": "0.65 eV"}}, "failed": {"barrier for electrons": "an error in a change of 1.63 eV, against a bar of 0.50 and 1.60 for predicting no change"}}, "known_limit": "Against 12 measured cases on GaN and SiC, ten of this method's conduction edges were within about 0.8 eV, as often high as low. MgO's was about 3 eV too low, and that of an oxide of Al and Ti 1.5 eV too high. So a change in the barrier for electrons between insulators was no better than predicting none.", "caveats": ["By our own rule, a cell is partly crystallised if its cations' strongest Bragg peak is over half a perfect crystal's. Glassy ones have 0.15 to 0.4 of it, and some lie between.", "The hybrid's gaps of these glasses can miss those of real films by about 2 eV either way. Silica's is 9.9 eV against a measured 8.9 (Afanas'ev and Stesmans, 2000), and MgO's barriers on GaN are 2.3 eV for holes and 0.1 for electrons, against a measured 1.2 and 2.8 (Supardan and colleagues, 2019)."], "against_photoemission": "This very pair wasn't compared. In the check's TiO₂ on GaN, the insulator's conduction edge over the channel's valence edge is 0.53 eV above one group's measured value, and the barrier for holes is 0.34 eV above one group's measured value. This design may miss by another amount.", "quench_ps": 13.8, "partly_crystallised": false, "strongest_bragg_peak_of_the_cations": 0.209, "barriers_ev": {"electrons": 0.851, "holes": 0.828}, "r2scan_gap_at_one_k_point_ev": 2.343, "largest_force_left_ev_angstrom": 0.117, "structure_from_learned_potential": {"lattice_angstrom": [[9.567, 5.524, 0.0], [-9.567, 5.524, 0.0], [0.0, 0.0, 48.132]], "sites_fractional": [["Ga", 0.9972, 0.4967, 0.5831], ["Ga", 0.1633, 0.8292, 0.5835], ["Ga", 0.9979, 0.9991, 0.5827], ["Ga", 0.163, 0.3325, 0.5833], ["Ga", 0.3301, 0.663, 0.5826], ["Ga", 0.3298, 0.1619, 0.5818], ["Ga", 0.498, 0.4979, 0.5828], ["Ga", 0.6654, 0.8304, 0.5842], ["Ga", 0.4956, 0.9951, 0.5842], ["Ga", 0.6633, 0.3325, 0.5817], ["Ga", 0.8329, 0.6639, 0.582], ["Ga", 0.8289, 0.1644, 0.5801], ["N", 0.1637, 0.6648, 0.5695], ["N", 0.3308, 0.9937, 0.5696], ["N", 0.1639, 0.167, 0.5696], ["N", 0.331, 0.4968, 0.5697], ["N", 0.4989, 0.8307, 0.5706], ["N", 0.495, 0.33, 0.5694], ["N", 0.6661, 0.6653, 0.5692], ["N", 0.8309, 0.9963, 0.5697], ["N", 0.6595, 0.1619, 0.5688], ["N", 0.8323, 0.4974, 0.5692], ["N", 0.999, 0.833, 0.5696], ["N", 0.997, 0.3317, 0.569], ["Ga", 0.1663, 0.6667, 0.5291], ["Ga", 0.3333, 0.9987, 0.5291], ["Ga", 0.1662, 0.1671, 0.5291], ["Ga", 0.3332, 0.4995, 0.5291], ["Ga", 0.5003, 0.8334, 0.5296], ["Ga", 0.4993, 0.3331, 0.5289], ["Ga", 0.6666, 0.6668, 0.5291], ["Ga", 0.8329, 0.9986, 0.529], ["Ga", 0.6649, 0.1656, 0.5287], ["Ga", 0.8336, 0.4997, 0.5288], ["Ga", 0.0002, 0.8334, 0.529], ["Ga", 0.0002, 0.3338, 0.5287], ["N", 0.0, 0.5, 0.5157], ["N", 0.1667, 0.8333, 0.5157], ["N", 0.0, 0.0, 0.5157], ["N", 0.1667, 0.3333, 0.5157], ["N", 0.3333, 0.6667, 0.5157], ["N", 0.3333, 0.1667, 0.5157], ["N", 0.5, 0.5, 0.5157], ["N", 0.6667, 0.8333, 0.5157], ["N", 0.5, 0.0, 0.5157], ["N", 0.6667, 0.3333, 0.5157], ["N", 0.8333, 0.6667, 0.5157], ["N", 0.8333, 0.1667, 0.5157], ["Ga", 0.0, 0.5, 0.475], ["Ga", 0.1667, 0.8333, 0.475], ["Ga", 0.0, 0.0, 0.475], ["Ga", 0.1667, 0.3333, 0.475], ["Ga", 0.3333, 0.6667, 0.475], ["Ga", 0.3333, 0.1667, 0.475], ["Ga", 0.5, 0.5, 0.475], ["Ga", 0.6667, 0.8333, 0.475], ["Ga", 0.5, 0.0, 0.475], ["Ga", 0.6667, 0.3333, 0.475], ["Ga", 0.8333, 0.6667, 0.475], ["Ga", 0.8333, 0.1667, 0.475], ["N", 0.1667, 0.6667, 0.4617], ["N", 0.3333, 1.0, 0.4617], ["N", 0.1667, 0.1667, 0.4617], ["N", 0.3333, 0.5, 0.4617], ["N", 0.5, 0.8333, 0.4617], ["N", 0.5, 0.3333, 0.4617], ["N", 0.6667, 0.6667, 0.4617], ["N", 0.8333, 1.0, 0.4617], ["N", 0.6667, 0.1667, 0.4617], ["N", 0.8333, 0.5, 0.4617], ["N", 0.0, 0.8333, 0.4617], ["N", 1.0, 0.3333, 0.4617], ["Ga", 0.1667, 0.6667, 0.421], ["Ga", 0.3333, 1.0, 0.421], ["Ga", 0.1667, 0.1667, 0.421], ["Ga", 0.3333, 0.5, 0.421], ["Ga", 0.5, 0.8333, 0.421], ["Ga", 0.5, 0.3333, 0.421], ["Ga", 0.6667, 0.6667, 0.421], ["Ga", 0.8333, 1.0, 0.421], ["Ga", 0.6667, 0.1667, 0.421], ["Ga", 0.8333, 0.5, 0.421], ["Ga", 0.0, 0.8333, 0.421], ["Ga", 1.0, 0.3333, 0.421], ["N", 0.0, 0.5, 0.4077], ["N", 0.1667, 0.8333, 0.4077], ["N", 0.0, 0.0, 0.4077], ["N", 0.1667, 0.3333, 0.4077], ["N", 0.3333, 0.6667, 0.4077], ["N", 0.3333, 0.1667, 0.4077], ["N", 0.5, 0.5, 0.4077], ["N", 0.6667, 0.8333, 0.4077], ["N", 0.5, 0.0, 0.4077], ["N", 0.6667, 0.3333, 0.4077], ["N", 0.8333, 0.6667, 0.4077], ["N", 0.8333, 0.1667, 0.4077], ["Ga", 0.0, 0.5, 0.3671], ["Ga", 0.1667, 0.8333, 0.3671], ["Ga", 0.0, 0.0, 0.3671], ["Ga", 0.1667, 0.3333, 0.3671], ["Ga", 0.3333, 0.6667, 0.3671], ["Ga", 0.3333, 0.1667, 0.3671], ["Ga", 0.5, 0.5, 0.3671], ["Ga", 0.6667, 0.8333, 0.3671], ["Ga", 0.5, 0.0, 0.3671], ["Ga", 0.6667, 0.3333, 0.3671], ["Ga", 0.8333, 0.6667, 0.3671], ["Ga", 0.8333, 0.1667, 0.3671], ["N", 0.1667, 0.6667, 0.3538], ["N", 0.3333, 1.0, 0.3538], ["N", 0.1667, 0.1667, 0.3538], ["N", 0.3333, 0.5, 0.3538], ["N", 0.5, 0.8333, 0.3538], ["N", 0.5, 0.3333, 0.3538], ["N", 0.6667, 0.6667, 0.3538], ["N", 0.8333, 1.0, 0.3538], ["N", 0.6667, 0.1667, 0.3538], ["N", 0.8333, 0.5, 0.3538], ["N", 0.0, 0.8333, 0.3538], ["N", 1.0, 0.3333, 0.3538], ["H", 0.3333, 1.0, 0.3326], ["H", 0.1667, 0.1667, 0.3326], ["H", 0.3333, 0.5, 0.3326], ["H", 0.5, 0.8333, 0.3326], ["H", 0.6667, 0.6667, 0.3326], ["H", 0.6667, 0.1667, 0.3326], ["H", 0.8333, 0.5, 0.3326], ["H", 0.0, 0.8333, 0.3326], ["H", 1.0, 0.3333, 0.3326], ["Ga", 0.9981, 0.4975, 0.9993], ["Ga", 0.1658, 0.8374, 0.9996], ["Ga", 0.9966, 0.9991, 0.002], ["Ga", 0.1648, 0.3346, 0.0021], ["Ga", 0.3317, 0.6663, 0.9997], ["Ga", 0.3318, 0.1668, 0.9999], ["Ga", 0.4945, 0.4975, 0.9996], ["Ga", 0.6655, 0.8357, 0.0004], ["Ga", 0.499, 0.0012, 0.9995], ["Ga", 0.6639, 0.3304, 0.0009], ["Ga", 0.8339, 0.6689, 0.0015], ["Ga", 0.835, 0.166, 0.0002], ["N", 0.1641, 0.6675, 0.0117], ["N", 0.3326, 0.0004, 0.0134], ["N", 0.1654, 0.1666, 0.013], ["N", 0.3318, 0.5019, 0.0142], ["N", 0.497, 0.8335, 0.0127], ["N", 0.4983, 0.3341, 0.0135], ["N", 0.6635, 0.6661, 0.0122], ["N", 0.8312, 0.0001, 0.0145], ["N", 0.6678, 0.1648, 0.0131], ["N", 0.832, 0.4994, 0.0128], ["N", 0.9996, 0.8341, 0.0145], ["N", 0.997, 0.3331, 0.0142], ["Ga", 0.1664, 0.6668, 0.0533], ["Ga", 0.3334, 0.0, 0.0538], ["Ga", 0.167, 0.1667, 0.0541], ["Ga", 0.3337, 0.5008, 0.0543], ["Ga", 0.4994, 0.8335, 0.0536], ["Ga", 0.4997, 0.3336, 0.0539], ["Ga", 0.6659, 0.6665, 0.0536], ["Ga", 0.833, 0.0003, 0.0545], ["Ga", 0.6669, 0.166, 0.0538], ["Ga", 0.8335, 0.4997, 0.0538], ["Ga", 0.0005, 0.8335, 0.0545], ["Ga", 0.9992, 0.3332, 0.0543], ["N", 0.0, 0.5, 0.0673], ["N", 0.1667, 0.8333, 0.0673], ["N", 0.0, 0.0, 0.0673], ["N", 0.1667, 0.3333, 0.0673], ["N", 0.3333, 0.6667, 0.0673], ["N", 0.3333, 0.1667, 0.0673], ["N", 0.5, 0.5, 0.0673], ["N", 0.6667, 0.8333, 0.0673], ["N", 0.5, 0.0, 0.0673], ["N", 0.6667, 0.3333, 0.0673], ["N", 0.8333, 0.6667, 0.0673], ["N", 0.8333, 0.1667, 0.0673], ["Ga", 0.0, 0.5, 0.1079], ["Ga", 0.1667, 0.8333, 0.1079], ["Ga", 0.0, 0.0, 0.1079], ["Ga", 0.1667, 0.3333, 0.1079], ["Ga", 0.3333, 0.6667, 0.1079], ["Ga", 0.3333, 0.1667, 0.1079], ["Ga", 0.5, 0.5, 0.1079], ["Ga", 0.6667, 0.8333, 0.1079], ["Ga", 0.5, 0.0, 0.1079], ["Ga", 0.6667, 0.3333, 0.1079], ["Ga", 0.8333, 0.6667, 0.1079], ["Ga", 0.8333, 0.1667, 0.1079], ["N", 0.1667, 0.6667, 0.1212], ["N", 0.3333, 1.0, 0.1212], ["N", 0.1667, 0.1667, 0.1212], ["N", 0.3333, 0.5, 0.1212], ["N", 0.5, 0.8333, 0.1212], ["N", 0.5, 0.3333, 0.1212], ["N", 0.6667, 0.6667, 0.1212], ["N", 0.8333, 1.0, 0.1212], ["N", 0.6667, 0.1667, 0.1212], ["N", 0.8333, 0.5, 0.1212], ["N", 0.0, 0.8333, 0.1212], ["N", 1.0, 0.3333, 0.1212], ["Ga", 0.1667, 0.6667, 0.1619], ["Ga", 0.3333, 1.0, 0.1619], ["Ga", 0.1667, 0.1667, 0.1619], ["Ga", 0.3333, 0.5, 0.1619], ["Ga", 0.5, 0.8333, 0.1619], ["Ga", 0.5, 0.3333, 0.1619], ["Ga", 0.6667, 0.6667, 0.1619], ["Ga", 0.8333, 1.0, 0.1619], ["Ga", 0.6667, 0.1667, 0.1619], ["Ga", 0.8333, 0.5, 0.1619], ["Ga", 0.0, 0.8333, 0.1619], ["Ga", 1.0, 0.3333, 0.1619], ["N", 0.0, 0.5, 0.1752], ["N", 0.1667, 0.8333, 0.1752], ["N", 0.0, 0.0, 0.1752], ["N", 0.1667, 0.3333, 0.1752], ["N", 0.3333, 0.6667, 0.1752], ["N", 0.3333, 0.1667, 0.1752], ["N", 0.5, 0.5, 0.1752], ["N", 0.6667, 0.8333, 0.1752], ["N", 0.5, 0.0, 0.1752], ["N", 0.6667, 0.3333, 0.1752], ["N", 0.8333, 0.6667, 0.1752], ["N", 0.8333, 0.1667, 0.1752], ["Ga", 0.0, 0.5, 0.2158], ["Ga", 0.1667, 0.8333, 0.2158], ["Ga", 0.0, 0.0, 0.2158], ["Ga", 0.1667, 0.3333, 0.2158], ["Ga", 0.3333, 0.6667, 0.2158], ["Ga", 0.3333, 0.1667, 0.2158], ["Ga", 0.5, 0.5, 0.2158], ["Ga", 0.6667, 0.8333, 0.2158], ["Ga", 0.5, 0.0, 0.2158], ["Ga", 0.6667, 0.3333, 0.2158], ["Ga", 0.8333, 0.6667, 0.2158], ["Ga", 0.8333, 0.1667, 0.2158], ["N", 0.1667, 0.6667, 0.2291], ["N", 0.3333, 1.0, 0.2291], ["N", 0.1667, 0.1667, 0.2291], ["N", 0.3333, 0.5, 0.2291], ["N", 0.5, 0.8333, 0.2291], ["N", 0.5, 0.3333, 0.2291], ["N", 0.6667, 0.6667, 0.2291], ["N", 0.8333, 1.0, 0.2291], ["N", 0.6667, 0.1667, 0.2291], ["N", 0.8333, 0.5, 0.2291], ["N", 0.0, 0.8333, 0.2291], ["N", 1.0, 0.3333, 0.2291], ["H", 0.3333, 1.0, 0.2503], ["H", 0.1667, 0.1667, 0.2503], ["H", 0.3333, 0.5, 0.2503], ["H", 0.5, 0.8333, 0.2503], ["H", 0.6667, 0.6667, 0.2503], ["H", 0.6667, 0.1667, 0.2503], ["H", 0.8333, 0.5, 0.2503], ["H", 0.0, 0.8333, 0.2503], ["H", 1.0, 0.3333, 0.2503], ["Ti", 0.0005, 0.6538, 0.6471], ["O", 0.5282, 0.108, 0.7494], ["O", 0.0609, 0.1121, 0.873], ["O", 0.2239, 0.5512, 0.7765], ["Ti", 0.2438, 0.2367, 0.7459], ["O", 0.4489, 0.0706, 0.9089], ["O", 0.2536, 0.7267, 0.895], ["O", 0.9654, 0.9731, 0.9638], ["O", 0.3399, 0.2271, 0.8746], ["O", 0.1563, 0.4061, 0.916], ["O", 0.6216, 0.3866, 0.8604], ["La", 0.9426, 0.1429, 0.6542], ["O", 0.1672, 0.9163, 0.8714], ["O", 0.5652, 0.3285, 0.8006], ["Ti", 0.4864, 0.1709, 0.9442], ["O", 0.4223, 0.5944, 0.91], ["La", 0.3689, 0.7715, 0.8074], ["O", 0.7406, 0.198, 0.6675], ["Ti", 0.1896, 0.6556, 0.749], ["O", 0.4932, 0.0165, 0.961], ["O", 0.5233, 0.5129, 0.6204], ["O", 0.2992, 0.356, 0.8203], ["O", 0.3131, 0.1113, 0.8247], ["La", 0.7231, 0.2657, 0.7687], ["O", 0.1145, 0.2195, 0.7765], ["Ti", 0.3245, 0.5049, 0.9439], ["O", 0.0022, 0.3138, 0.809], ["O", 0.997, 0.8831, 0.7756], ["O", 0.1973, 0.8288, 0.8035], ["O", 0.3452, 0.167, 0.9616], ["Ti", 0.8125, 0.6396, 0.692], ["O", 0.3618, 0.817, 0.7576], ["Ti", 0.0128, 0.4649, 0.8362], ["O", 0.8304, 0.6548, 0.6205], ["Ti", 0.8384, 0.2282, 0.8846], ["Ti", 0.228, 0.4445, 0.6979], ["O", 0.6628, 0.8741, 0.9086], ["O", 0.3403, 0.3561, 0.7053], ["O", 0.85, 0.5065, 0.67], ["Ti", 0.6613, 0.1698, 0.6343], ["O", 0.661, 0.3152, 0.6194], ["O", 0.0784, 0.3668, 0.6739], ["O", 0.8775, 0.7477, 0.7229], ["Ti", 0.3613, 0.213, 0.6912], ["O", 0.6497, 0.8434, 0.8134], ["O", 0.1116, 0.2826, 0.7264], ["Ti", 0.1879, 0.0696, 0.8558], ["O", 0.6905, 0.6172, 0.9097], ["O", 0.2148, 0.5762, 0.7188], ["O", 0.2709, 0.1127, 0.7745], ["Ti", 0.7305, 0.3452, 0.6917], ["O", 0.2045, 0.5389, 0.8314], ["La", 0.7838, 0.4936, 0.93], ["O", 0.3358, 0.6605, 0.9603], ["O", 0.2045, 0.0991, 0.67], ["Ti", 0.6094, 0.6952, 0.8948], ["O", 0.3105, 0.65, 0.6205], ["Ti", 0.9941, 0.7575, 0.7498], ["Ti", 0.1683, 0.5026, 0.641], ["Ti", 0.1778, 0.3867, 0.796], ["O", 0.8737, 0.0692, 0.6984], ["O", 0.9825, 0.4652, 0.9607], ["O", 0.8573, 0.6834, 0.9629], ["O", 0.5102, 0.6208, 0.8579], ["Ti", 0.0039, 0.3372, 0.9409], ["O", 0.8032, 0.0637, 0.8575], ["Ti", 0.9143, 0.1936, 0.7241], ["O", 0.1401, 0.825, 0.6226], ["O", 0.7163, 0.4713, 0.7134], ["O", 0.1522, 0.6577, 0.6626], ["O", 0.505, 0.9968, 0.6239], ["Ti", 0.8866, 0.9863, 0.8838], ["O", 0.4084, 0.933, 0.7001], ["Ti", 0.6387, 0.0479, 0.842], ["O", 0.2945, 0.1142, 0.6185], ["Ti", 0.6954, 0.4446, 0.8269], ["O", 0.6837, 0.1115, 0.8076], ["O", 0.9977, 0.715, 0.9144], ["O", 0.3287, 0.563, 0.6694], ["O", 0.6762, 0.8736, 0.9625], ["O", 0.8361, 0.1269, 0.758], ["O", 0.8453, 0.4287, 0.8171], ["La", 0.8895, 0.0579, 0.7992], ["O", 0.8689, 0.346, 0.9133], ["La", 0.269, 0.4311, 0.8716], ["O", 0.1503, 0.8597, 0.9615], ["O", 0.4689, 0.9089, 0.8458], ["La", 0.3954, 0.8046, 0.6616], ["O", 0.0097, 0.0078, 0.622], ["O", 0.1669, 0.8271, 0.7355], ["O", 0.6604, 0.1817, 0.8705], ["Ti", 0.3757, 0.2632, 0.7996], ["O", 0.9992, 0.5971, 0.7582], ["O", 0.6715, 0.8121, 0.6226], ["Ti", 0.6735, 0.6566, 0.6354], ["O", 0.8791, 0.1222, 0.9096], ["O", 0.0142, 0.6055, 0.8572], ["La", 0.4408, 0.8525, 0.9241], ["Ti", 0.5041, 0.2309, 0.8844], ["O", 0.9752, 0.7742, 0.6683], ["O", 0.0513, 0.9953, 0.8257], ["Ti", 0.1546, 0.9611, 0.7991], ["Ti", 0.9962, 0.8297, 0.9437], ["O", 0.8729, 0.1633, 0.9612], ["O", 0.5505, 0.3255, 0.9156], ["O", 0.8056, 0.1534, 0.618], ["O", 0.3061, 0.1199, 0.724], ["O", 0.4547, 0.4855, 0.9619], ["Ti", 0.3741, 0.9705, 0.7338], ["O", 0.3741, 0.371, 0.7659], ["O", 0.1605, 0.3591, 0.9642], ["O", 0.8228, 0.2969, 0.7193], ["O", 0.6486, 0.3104, 0.9628], ["O", 0.0145, 0.5106, 0.6215], ["Ti", 0.6632, 0.722, 0.8356], ["Ti", 0.1094, 0.7374, 0.8838], ["O", 0.6774, 0.6533, 0.6734], ["O", 0.9185, 0.9134, 0.9161], ["O", 0.5362, 0.2509, 0.6815], ["O", 0.7765, 0.8092, 0.8656], ["Ti", 0.826, 0.9858, 0.9422], ["Ti", 0.1519, 0.9926, 0.6382], ["O", 0.721, 0.6153, 0.818], ["O", 0.1413, 0.3459, 0.6213], ["O", 0.9941, 0.3476, 0.8645]]}, "structure_after_r2scan": {"lattice_angstrom": [[9.567, 5.524, 0.0], [-9.567, 5.524, 0.0], [0.0, 0.0, 48.132]], "sites_fractional": [["Ga", 0.9993, 0.4978, 0.5834], ["Ga", 0.1654, 0.8304, 0.5825], ["Ga", 0.9996, 0.9999, 0.583], ["Ga", 0.164, 0.333, 0.583], ["Ga", 0.3322, 0.6644, 0.5814], ["Ga", 0.3314, 0.1632, 0.5813], ["Ga", 0.4992, 0.4977, 0.583], ["Ga", 0.665, 0.831, 0.5846], ["Ga", 0.4987, 0.999, 0.5846], ["Ga", 0.6659, 0.3332, 0.5814], ["Ga", 0.8343, 0.6653, 0.582], ["Ga", 0.8268, 0.1648, 0.5815], ["N", 0.1649, 0.6651, 0.5692], ["N", 0.333, 0.9953, 0.5695], ["N", 0.1648, 0.1673, 0.5695], ["N", 0.3326, 0.4971, 0.5694], ["N", 0.5008, 0.8338, 0.5706], ["N", 0.4975, 0.3311, 0.5694], ["N", 0.6667, 0.6666, 0.5695], ["N", 0.8316, 0.9974, 0.5705], ["N", 0.6604, 0.1633, 0.5686], ["N", 0.8348, 0.4992, 0.5693], ["N", 0.0004, 0.8342, 0.5695], ["N", 0.9965, 0.3312, 0.5695], ["Ga", 0.1661, 0.6665, 0.5289], ["Ga", 0.3339, 0.9989, 0.5291], ["Ga", 0.1662, 0.1671, 0.529], ["Ga", 0.3334, 0.4993, 0.529], ["Ga", 0.5009, 0.8343, 0.5296], ["Ga", 0.4997, 0.3334, 0.5289], ["Ga", 0.6667, 0.6671, 0.5292], ["Ga", 0.8329, 0.9991, 0.5295], ["Ga", 0.6652, 0.1657, 0.5287], ["Ga", 0.834, 0.5, 0.5289], ["Ga", 0.0001, 0.8337, 0.529], ["Ga", 0.9997, 0.3335, 0.5291], ["N", 0.0, 0.5, 0.5157], ["N", 0.1667, 0.8333, 0.5157], ["N", 0.0, 0.0, 0.5157], ["N", 0.1667, 0.3333, 0.5157], ["N", 0.3333, 0.6667, 0.5157], ["N", 0.3333, 0.1667, 0.5157], ["N", 0.5, 0.5, 0.5157], ["N", 0.6667, 0.8333, 0.5157], ["N", 0.5, 0.0, 0.5157], ["N", 0.6667, 0.3333, 0.5157], ["N", 0.8333, 0.6667, 0.5157], ["N", 0.8333, 0.1667, 0.5157], ["Ga", 0.0, 0.5, 0.475], ["Ga", 0.1667, 0.8333, 0.475], ["Ga", 0.0, 0.0, 0.475], ["Ga", 0.1667, 0.3333, 0.475], ["Ga", 0.3333, 0.6667, 0.475], ["Ga", 0.3333, 0.1667, 0.475], ["Ga", 0.5, 0.5, 0.475], ["Ga", 0.6667, 0.8333, 0.475], ["Ga", 0.5, 0.0, 0.475], ["Ga", 0.6667, 0.3333, 0.475], ["Ga", 0.8333, 0.6667, 0.475], ["Ga", 0.8333, 0.1667, 0.475], ["N", 0.1667, 0.6667, 0.4617], ["N", 0.3333, 1.0, 0.4617], ["N", 0.1667, 0.1667, 0.4617], ["N", 0.3333, 0.5, 0.4617], ["N", 0.5, 0.8333, 0.4617], ["N", 0.5, 0.3333, 0.4617], ["N", 0.6667, 0.6667, 0.4617], ["N", 0.8333, 1.0, 0.4617], ["N", 0.6667, 0.1667, 0.4617], ["N", 0.8333, 0.5, 0.4617], ["N", 0.0, 0.8333, 0.4617], ["N", 1.0, 0.3333, 0.4617], ["Ga", 0.1667, 0.6667, 0.421], ["Ga", 0.3333, 1.0, 0.421], ["Ga", 0.1667, 0.1667, 0.421], ["Ga", 0.3333, 0.5, 0.421], ["Ga", 0.5, 0.8333, 0.421], ["Ga", 0.5, 0.3333, 0.421], ["Ga", 0.6667, 0.6667, 0.421], ["Ga", 0.8333, 1.0, 0.421], ["Ga", 0.6667, 0.1667, 0.421], ["Ga", 0.8333, 0.5, 0.421], ["Ga", 0.0, 0.8333, 0.421], ["Ga", 1.0, 0.3333, 0.421], ["N", 0.0, 0.5, 0.4077], ["N", 0.1667, 0.8333, 0.4077], ["N", 0.0, 0.0, 0.4077], ["N", 0.1667, 0.3333, 0.4077], ["N", 0.3333, 0.6667, 0.4077], ["N", 0.3333, 0.1667, 0.4077], ["N", 0.5, 0.5, 0.4077], ["N", 0.6667, 0.8333, 0.4077], ["N", 0.5, 0.0, 0.4077], ["N", 0.6667, 0.3333, 0.4077], ["N", 0.8333, 0.6667, 0.4077], ["N", 0.8333, 0.1667, 0.4077], ["Ga", 0.0, 0.5, 0.3671], ["Ga", 0.1667, 0.8333, 0.3671], ["Ga", 0.0, 0.0, 0.3671], ["Ga", 0.1667, 0.3333, 0.3671], ["Ga", 0.3333, 0.6667, 0.3671], ["Ga", 0.3333, 0.1667, 0.3671], ["Ga", 0.5, 0.5, 0.3671], ["Ga", 0.6667, 0.8333, 0.3671], ["Ga", 0.5, 0.0, 0.3671], ["Ga", 0.6667, 0.3333, 0.3671], ["Ga", 0.8333, 0.6667, 0.3671], ["Ga", 0.8333, 0.1667, 0.3671], ["N", 0.1667, 0.6667, 0.3538], ["N", 0.3333, 1.0, 0.3538], ["N", 0.1667, 0.1667, 0.3538], ["N", 0.3333, 0.5, 0.3538], ["N", 0.5, 0.8333, 0.3538], ["N", 0.5, 0.3333, 0.3538], ["N", 0.6667, 0.6667, 0.3538], ["N", 0.8333, 1.0, 0.3538], ["N", 0.6667, 0.1667, 0.3538], ["N", 0.8333, 0.5, 0.3538], ["N", 0.0, 0.8333, 0.3538], ["N", 1.0, 0.3333, 0.3538], ["H", 0.3333, 1.0, 0.3326], ["H", 0.1667, 0.1667, 0.3326], ["H", 0.3333, 0.5, 0.3326], ["H", 0.5, 0.8333, 0.3326], ["H", 0.6667, 0.6667, 0.3326], ["H", 0.6667, 0.1667, 0.3326], ["H", 0.8333, 0.5, 0.3326], ["H", 0.0, 0.8333, 0.3326], ["H", 1.0, 0.3333, 0.3326], ["Ga", 0.0016, 0.4987, 0.9993], ["Ga", 0.1699, 0.8397, 0.0], ["Ga", 0.0003, 0.0004, 0.0022], ["Ga", 0.1692, 0.3362, 0.0017], ["Ga", 0.3352, 0.6685, 0.0004], ["Ga", 0.3373, 0.1687, 0.9988], ["Ga", 0.4993, 0.4997, 0.9998], ["Ga", 0.67, 0.8389, 0.9999], ["Ga", 0.5034, 0.0041, 0.0001], ["Ga", 0.6686, 0.333, 0.0009], ["Ga", 0.8387, 0.6707, 0.0009], ["Ga", 0.8393, 0.168, 0.9997], ["N", 0.167, 0.6689, 0.012], ["N", 0.3368, 0.0033, 0.0136], ["N", 0.1705, 0.1683, 0.0127], ["N", 0.3357, 0.5035, 0.0144], ["N", 0.5014, 0.8358, 0.013], ["N", 0.5023, 0.3355, 0.0134], ["N", 0.6687, 0.6691, 0.012], ["N", 0.8351, 0.0025, 0.0145], ["N", 0.6728, 0.1677, 0.0133], ["N", 0.8362, 0.5015, 0.0129], ["N", 0.003, 0.8353, 0.0147], ["N", 0.0015, 0.3347, 0.014], ["Ga", 0.1664, 0.6669, 0.0533], ["Ga", 0.3338, 0.0007, 0.0538], ["Ga", 0.1679, 0.167, 0.0538], ["Ga", 0.3339, 0.5007, 0.0543], ["Ga", 0.5002, 0.8339, 0.0537], ["Ga", 0.4999, 0.3335, 0.0537], ["Ga", 0.6667, 0.667, 0.0534], ["Ga", 0.8333, 0.0006, 0.0544], ["Ga", 0.6678, 0.1665, 0.0538], ["Ga", 0.8339, 0.5, 0.0537], ["Ga", 0.0006, 0.8335, 0.0545], ["Ga", 0.9996, 0.3333, 0.0541], ["N", 0.0, 0.5, 0.0673], ["N", 0.1667, 0.8333, 0.0673], ["N", 0.0, 0.0, 0.0673], ["N", 0.1667, 0.3333, 0.0673], ["N", 0.3333, 0.6667, 0.0673], ["N", 0.3333, 0.1667, 0.0673], ["N", 0.5, 0.5, 0.0673], ["N", 0.6667, 0.8333, 0.0673], ["N", 0.5, 0.0, 0.0673], ["N", 0.6667, 0.3333, 0.0673], ["N", 0.8333, 0.6667, 0.0673], ["N", 0.8333, 0.1667, 0.0673], ["Ga", 0.0, 0.5, 0.1079], ["Ga", 0.1667, 0.8333, 0.1079], ["Ga", 0.0, 0.0, 0.1079], ["Ga", 0.1667, 0.3333, 0.1079], ["Ga", 0.3333, 0.6667, 0.1079], ["Ga", 0.3333, 0.1667, 0.1079], ["Ga", 0.5, 0.5, 0.1079], ["Ga", 0.6667, 0.8333, 0.1079], ["Ga", 0.5, 0.0, 0.1079], ["Ga", 0.6667, 0.3333, 0.1079], ["Ga", 0.8333, 0.6667, 0.1079], ["Ga", 0.8333, 0.1667, 0.1079], ["N", 0.1667, 0.6667, 0.1212], ["N", 0.3333, 1.0, 0.1212], ["N", 0.1667, 0.1667, 0.1212], ["N", 0.3333, 0.5, 0.1212], ["N", 0.5, 0.8333, 0.1212], ["N", 0.5, 0.3333, 0.1212], ["N", 0.6667, 0.6667, 0.1212], ["N", 0.8333, 1.0, 0.1212], ["N", 0.6667, 0.1667, 0.1212], ["N", 0.8333, 0.5, 0.1212], ["N", 0.0, 0.8333, 0.1212], ["N", 1.0, 0.3333, 0.1212], ["Ga", 0.1667, 0.6667, 0.1619], ["Ga", 0.3333, 1.0, 0.1619], ["Ga", 0.1667, 0.1667, 0.1619], ["Ga", 0.3333, 0.5, 0.1619], ["Ga", 0.5, 0.8333, 0.1619], ["Ga", 0.5, 0.3333, 0.1619], ["Ga", 0.6667, 0.6667, 0.1619], ["Ga", 0.8333, 1.0, 0.1619], ["Ga", 0.6667, 0.1667, 0.1619], ["Ga", 0.8333, 0.5, 0.1619], ["Ga", 0.0, 0.8333, 0.1619], ["Ga", 1.0, 0.3333, 0.1619], ["N", 0.0, 0.5, 0.1752], ["N", 0.1667, 0.8333, 0.1752], ["N", 0.0, 0.0, 0.1752], ["N", 0.1667, 0.3333, 0.1752], ["N", 0.3333, 0.6667, 0.1752], ["N", 0.3333, 0.1667, 0.1752], ["N", 0.5, 0.5, 0.1752], ["N", 0.6667, 0.8333, 0.1752], ["N", 0.5, 0.0, 0.1752], ["N", 0.6667, 0.3333, 0.1752], ["N", 0.8333, 0.6667, 0.1752], ["N", 0.8333, 0.1667, 0.1752], ["Ga", 0.0, 0.5, 0.2158], ["Ga", 0.1667, 0.8333, 0.2158], ["Ga", 0.0, 0.0, 0.2158], ["Ga", 0.1667, 0.3333, 0.2158], ["Ga", 0.3333, 0.6667, 0.2158], ["Ga", 0.3333, 0.1667, 0.2158], ["Ga", 0.5, 0.5, 0.2158], ["Ga", 0.6667, 0.8333, 0.2158], ["Ga", 0.5, 0.0, 0.2158], ["Ga", 0.6667, 0.3333, 0.2158], ["Ga", 0.8333, 0.6667, 0.2158], ["Ga", 0.8333, 0.1667, 0.2158], ["N", 0.1667, 0.6667, 0.2291], ["N", 0.3333, 1.0, 0.2291], ["N", 0.1667, 0.1667, 0.2291], ["N", 0.3333, 0.5, 0.2291], ["N", 0.5, 0.8333, 0.2291], ["N", 0.5, 0.3333, 0.2291], ["N", 0.6667, 0.6667, 0.2291], ["N", 0.8333, 1.0, 0.2291], ["N", 0.6667, 0.1667, 0.2291], ["N", 0.8333, 0.5, 0.2291], ["N", 0.0, 0.8333, 0.2291], ["N", 1.0, 0.3333, 0.2291], ["H", 0.3333, 1.0, 0.2503], ["H", 0.1667, 0.1667, 0.2503], ["H", 0.3333, 0.5, 0.2503], ["H", 0.5, 0.8333, 0.2503], ["H", 0.6667, 0.6667, 0.2503], ["H", 0.6667, 0.1667, 0.2503], ["H", 0.8333, 0.5, 0.2503], ["H", 0.0, 0.8333, 0.2503], ["H", 1.0, 0.3333, 0.2503], ["Ti", 0.0263, 0.6644, 0.6473], ["O", 0.5749, 0.1241, 0.7454], ["O", 0.1051, 0.1161, 0.8739], ["O", 0.2597, 0.5786, 0.7733], ["Ti", 0.2996, 0.2594, 0.7402], ["O", 0.4829, 0.0711, 0.9096], ["O", 0.2722, 0.7206, 0.8911], ["O", 0.9721, 0.9731, 0.9645], ["O", 0.3809, 0.198, 0.8717], ["O", 0.1783, 0.4305, 0.9168], ["O", 0.66, 0.3889, 0.8584], ["La", 0.9488, 0.1536, 0.6521], ["O", 0.1884, 0.9103, 0.8659], ["O", 0.5935, 0.3512, 0.7978], ["Ti", 0.5059, 0.1794, 0.9435], ["O", 0.4516, 0.6278, 0.9131], ["La", 0.3947, 0.7999, 0.8033], ["O", 0.7718, 0.211, 0.668], ["Ti", 0.2274, 0.6796, 0.7442], ["O", 0.5062, 0.0233, 0.962], ["O", 0.5264, 0.5083, 0.6206], ["O", 0.3687, 0.429, 0.8139], ["O", 0.3317, 0.1517, 0.8194], ["La", 0.7615, 0.2877, 0.7669], ["O", 0.1857, 0.2587, 0.7784], ["Ti", 0.3367, 0.5138, 0.9446], ["O", 0.0396, 0.3393, 0.8079], ["O", 0.0388, 0.9203, 0.7693], ["O", 0.2325, 0.8657, 0.7984], ["O", 0.3624, 0.1743, 0.9608], ["Ti", 0.8246, 0.6376, 0.6909], ["O", 0.3976, 0.8387, 0.7542], ["Ti", 0.0309, 0.4817, 0.8326], ["O", 0.8324, 0.6617, 0.6204], ["Ti", 0.875, 0.2394, 0.8826], ["Ti", 0.2585, 0.4522, 0.6955], ["O", 0.691, 0.8977, 0.9099], ["O", 0.3707, 0.3595, 0.6993], ["O", 0.8762, 0.5129, 0.6704], ["Ti", 0.6531, 0.1798, 0.6383], ["O", 0.6715, 0.3222, 0.6191], ["O", 0.0999, 0.3759, 0.6744], ["O", 0.896, 0.7403, 0.7223], ["Ti", 0.3946, 0.2185, 0.6848], ["O", 0.6918, 0.8855, 0.8188], ["O", 0.1558, 0.3012, 0.726], ["Ti", 0.2185, 0.0746, 0.8526], ["O", 0.7086, 0.6272, 0.9117], ["O", 0.2553, 0.5921, 0.7158], ["O", 0.3181, 0.1392, 0.7683], ["Ti", 0.7622, 0.3521, 0.6907], ["O", 0.2246, 0.5801, 0.8285], ["La", 0.8047, 0.4971, 0.929], ["O", 0.3415, 0.665, 0.9615], ["O", 0.2244, 0.0907, 0.67], ["Ti", 0.6393, 0.717, 0.897], ["O", 0.3223, 0.6523, 0.6192], ["Ti", 0.0375, 0.7856, 0.7458], ["Ti", 0.1837, 0.5082, 0.6404], ["Ti", 0.2194, 0.4241, 0.7945], ["O", 0.9077, 0.0887, 0.6981], ["O", 0.9896, 0.4658, 0.9609], ["O", 0.8717, 0.6843, 0.9627], ["O", 0.5409, 0.6571, 0.8606], ["Ti", 0.0161, 0.3419, 0.9404], ["O", 0.8527, 0.0823, 0.8576], ["Ti", 0.9589, 0.2209, 0.7224], ["O", 0.1465, 0.8281, 0.6216], ["O", 0.7151, 0.4627, 0.7102], ["O", 0.1774, 0.6679, 0.6621], ["O", 0.5076, 0.0044, 0.6244], ["Ti", 0.9292, 0.0064, 0.8841], ["O", 0.4574, 0.9466, 0.6965], ["Ti", 0.6777, 0.0481, 0.8387], ["O", 0.3032, 0.1223, 0.6183], ["Ti", 0.7186, 0.4595, 0.825], ["O", 0.7352, 0.1418, 0.8072], ["O", 0.0222, 0.7257, 0.914], ["O", 0.3515, 0.5638, 0.6659], ["O", 0.6849, 0.8799, 0.9623], ["O", 0.8865, 0.1586, 0.7567], ["O", 0.8719, 0.4521, 0.8124], ["La", 0.9385, 0.0895, 0.7977], ["O", 0.8939, 0.3542, 0.9122], ["La", 0.2897, 0.5259, 0.8742], ["O", 0.1623, 0.8684, 0.9624], ["O", 0.4953, 0.9436, 0.8406], ["La", 0.4321, 0.8079, 0.6586], ["O", 0.0162, 0.0112, 0.6222], ["O", 0.2056, 0.8468, 0.7293], ["O", 0.6968, 0.1798, 0.8696], ["Ti", 0.4053, 0.3022, 0.7943], ["O", 0.0432, 0.6276, 0.7559], ["O", 0.6603, 0.8084, 0.6234], ["Ti", 0.6752, 0.656, 0.6351], ["O", 0.9229, 0.1422, 0.9097], ["O", 0.0195, 0.6082, 0.8575], ["La", 0.4637, 0.8611, 0.9263], ["Ti", 0.5457, 0.2262, 0.8827], ["O", 0.9883, 0.7767, 0.6681], ["O", 0.0774, 0.0094, 0.8224], ["Ti", 0.1921, 0.9989, 0.7938], ["Ti", 0.0092, 0.8343, 0.9438], ["O", 0.881, 0.1676, 0.9611], ["O", 0.5782, 0.3259, 0.9139], ["O", 0.7953, 0.1531, 0.619], ["O", 0.3634, 0.1401, 0.7186], ["O", 0.4646, 0.49, 0.9623], ["Ti", 0.4192, 0.9909, 0.7292], ["O", 0.4349, 0.3975, 0.7573], ["O", 0.1712, 0.3607, 0.9639], ["O", 0.8668, 0.3265, 0.719], ["O", 0.6641, 0.3184, 0.9629], ["O", 0.027, 0.5173, 0.6217], ["Ti", 0.6952, 0.7464, 0.8381], ["Ti", 0.1248, 0.7417, 0.8823], ["O", 0.6904, 0.656, 0.673], ["O", 0.9369, 0.9203, 0.917], ["O", 0.5652, 0.2454, 0.6723], ["O", 0.8088, 0.8221, 0.8679], ["Ti", 0.8393, 0.9927, 0.9419], ["Ti", 0.161, 0.9954, 0.6373], ["O", 0.7398, 0.6332, 0.8196], ["O", 0.1455, 0.3469, 0.6211], ["O", 0.0238, 0.3715, 0.8623]]}, "definitions": "The barrier for holes is the channel's valence edge less the insulator's, and that for electrons is the insulator's conduction edge less the channel's. By our own rule, the glass's valence edge passes over one filled level for every 20 anions, which in oxides usually puts it 0.2 to 0.7 eV under the highest, and with nitrogen can put it further. Its conduction edge passes over up to as many empty levels that are spread over fewer than ten atoms.", "run_times": ["r²SCAN and HSE06 on the channel's crystal (4 atoms): 11 s on 16 vCPUs (Intel Xeon).", "melt, quench and vibrations of the glass with PET-MAD, 6 runs (116 atoms): 938 to 2,749 s each on 4 vCPUs (AMD EPYC, Intel Xeon).", "r²SCAN relaxation of the glass in the DFT code, 6 runs (116 atoms): 180 to 1,814 s each on 16 vCPUs (AMD EPYC, Intel Xeon).", "levels of the glass in the DFT code, once with HSE06 and twice with dielectric-dependent PBE0, 6 runs (116 atoms): 400 to 1,444 s each on 16 vCPUs (AMD EPYC, Intel Xeon).", "melt and quench of the insulator on the channel with PET-MAD, 10 runs (293 atoms): 932 to 1,775 s each on 16 vCPUs (AMD EPYC).", "r²SCAN relaxation of the stack in the DFT code, 10 runs (383 atoms): 616 to 1,020 s each on 16 vCPUs (AMD EPYC, Intel Xeon)."]}